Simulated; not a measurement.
{"formula": "MnCo2Zn", "space_group": "P4/mmm", "property": "orbital make-up of the electronic states", "method": {"name": "r²SCAN, with Löwdin's projections of the states", "program": "our DFT code", "known_error": "In our tests on 61 crystals, our DFT code and VASP agreed within 0.05 eV on a centre and 1 point on a share nine times in ten, but another choice of orbitals often changes a share by 10 to 60% of itself, and typically moves a centre by 0.1 eV, or by 0.3 for an early metal's d and 0.7 for a metal's p."}, "notes": ["Our DFT code projects the states on free atoms' orbitals, made orthogonal by Löwdin's method, and our own script averages over energy, so counts and shares are approximate.", "A shell's centre is the mean energy of the middle 80% of its filled states, over all its element's atoms, and its marks are the means around their 10% and 90% points. Its count includes its share of the bonds, so a formally empty shell has one too.", "In our tests against measurement (in arXiv:1505.05245 and arXiv:2007.11150), r²SCAN put the d states of Zn and Cd 1.6 to 3.2 eV too high.", "Energies are from the Fermi level, and states are counted down to −12 eV, or −17 for Zn 3d. A shell may have gaps between its marks, so its centre is a mean and needn't be a level. Weight in a distant band can pull a mark far out, and the centre too.", "Densities of states are of both spins, and are converged to about 5%, except beside narrow peaks and in dips. Those at the Fermi level are averaged over about 0.1 eV, so beside a steep edge they take in its tail.", "The rest of the states lies in shells that aren't named, such as most elements' outer s, or in no orbital, as between the atoms. Most metals' empty p shells aren't projected on, so their neighbours' counts and shares take in part of that weight.", "The remaining notes are on the crystal's structure and ground state.", "r²SCAN puts the magnetic metals Cr, Fe and Co too low in energy beside many of their compounds, so one that has been made can seem unstable, most of all where that element is among its competing phases.", "r²SCAN can give a metal moments that are too large, or that the real one lacks, and can choose the wrong order."], "caution": "The crystal's structure or ground state is in some doubt; see the notes after the results.", "values": {"filled_shells": {"Mn 3d": {"electrons_per_atom": 5.8, "centre_eV": -2.11, "lower_mark_eV": -4.1, "upper_mark_eV": -0.6}, "Co 3d": {"electrons_per_atom": 8.0, "centre_eV": -1.72, "lower_mark_eV": -3.6, "upper_mark_eV": -0.4}, "Zn 3d": {"electrons_per_atom": 9.9, "centre_eV": -7.17, "lower_mark_eV": -7.5, "upper_mark_eV": -6.5}}, "states_at_the_fermi_level_per_eV_per_atom": 1.05, "mean_states_per_eV_per_atom_in_ranges_from_the_fermi_level": {"−1.5 to 0 eV": 1.74, "−0.3 to 0 eV": 1.06, "0 to 0.3 eV": 0.72, "0 to 1.5 eV": 0.39}, "shares_at_the_fermi_level_percent": {"Co 3d": 58, "Mn 3d": 31, "Zn 3d": 1, "the rest": 9}, "states_at_the_fermi_level_per_eV_per_atom_of_its_element": {"Mn 3d": 1.31, "Co 3d": 1.23, "Zn 3d": 0.037}}, "structure": {"cell": {"a": 2.87, "c": 5.625}, "sites": [["Mn", "1a", 0, 0, 0], ["Co", "2h", 0.5, 0.5, 0.2437], ["Zn", "1b", 0, 0, 0.5]], "relaxed_in": "r²SCAN", "starting_structure": "a calculated one from the Alexandria database"}, "ground_state": {"method": "r²SCAN", "program": "our DFT code", "energy_above_hull_meV_per_atom": 138, "magnetic_order": "antiferromagnetic", "kind_of_order_is_decided_in_this_method": false}, "notes_on_the_results": {"notes": ["Within 1.5 eV of the Fermi level the density of states, per eV and atom and averaged over about 0.1 eV, is highest (2.40) at −0.95 eV. It stays above half of that from −2.23 to −0.23 eV, which reaches beyond those 1.5 eV. Within 1.5 eV of the Fermi level it is lowest (0.26) at +1.00 eV.", "The remaining notes are on the crystal's structure and ground state.", "The magnetic order is undecided, since the lowest states are too close to rank with confidence."]}, "run_times": {"this_property": ["Our DFT code, r²SCAN single point with density of states (8 atoms, 576 k-points, 3,174-point k-mesh for the density of states, spin-polarised): 22 s on 16 vCPUs (AMD EPYC)."]}}